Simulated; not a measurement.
{"formula": "Sr2Rh3Ge", "space_group": "R-3m", "property": "electric field gradients and quadrupole couplings", "method": {"name": "r²SCAN", "program": "dft", "known_error": "In our tests on 74 crystals, 83 quadrupole couplings of various elements lay typically 10% from the measured ones, and within 25% four times in five, though small ones can be far off."}, "notes": ["The gradients are for atoms at rest. Vzz is the tensor's principal value of largest size. A coupling is the size of eQVzz/h, for the isotope's tabulated quadrupole moment Q (Stone, IAEA, INDC(NDS)-0833, 2021)."], "caution": "Some of these results are doubtful; see the notes after them.", "structure": {"cell": {"a": 5.68, "c": 12.229}, "sites": [["Sr", "6c", 0, 0, 0.3725], ["Rh", "9d", 0.5, 0, 0.5], ["Ge", "3a", 0, 0, 0]], "relaxed_in": "r²SCAN", "starting_structure": "a calculated one from the Alexandria database"}, "values": {"sites": {"Sr": {"Vzz_1e21_V_per_m2": 2.14, "asymmetry": 0.0, "isotope": "87Sr", "quadrupole_coupling_size_MHz": 15.8, "highest_NQR_line_MHz": 2.63}, "Rh": {"Vzz_1e21_V_per_m2": -7.13, "asymmetry": 0.42}, "Ge": {"Vzz_1e21_V_per_m2": -6.62, "asymmetry": 0.0, "Vzz_axis": "along c", "isotope": "73Ge", "quadrupole_coupling_size_MHz": 31.4, "highest_NQR_line_MHz": 5.23}}}, "ground_state": {"method": "r²SCAN", "program": "dft", "energy_above_hull_meV_per_atom": 9, "magnetic_order": "none"}, "notes_on_the_results": {"notes": ["By Löwdin's projections, Ge's p orbital along the axis of Vzz holds 1.03 electrons, and the two across it 0.92 each on average. These counts move charge from anions to cations, so they compare only between sites with like neighbours, and to about 0.03 electron. In our tests an imbalance of under 0.2 electron followed the gradient poorly.", "At Sr and Rh, a coarser mesh of k-points may change the gradient by up to a quarter, or by 0.04 × 10²¹ V/m² where it is small."]}, "run_times": {"this_property": ["r²SCAN single point with electric field gradients (6 atoms, 16×16×16 k-mesh): 15 s on 16 vCPUs (AMD EPYC).", "r²SCAN single point with electric field gradients (6 atoms, 12×12×12 k-mesh): 21 s on 4 vCPUs (AMD EPYC).", "r²SCAN single point (6 atoms, 784 k-points): 15 s on 4 vCPUs (AMD EPYC).", "Together these used 6.4 vCPU-minutes."]}}